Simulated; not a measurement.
{"formula": "Rb4La3CeS8", "space_group": "R-3m", "property": "electric field gradients and quadrupole couplings", "method": {"name": "r²SCAN+rVV10", "program": "dft", "known_error": "In our tests on 74 crystals, none a known magnet or with a U, 83 quadrupole couplings lay typically 10% from the measured ones, but small ones can be far off, and in four salts with nearly degenerate d orbitals Fe's Mössbauer splittings were mostly 1.6 to 3 times too large."}, "notes": ["The gradients are for atoms at rest. Vzz is the tensor's principal value of largest size. A coupling is the size of eQVzz/h, for the isotope's tabulated quadrupole moment Q (Stone, IAEA, INDC(NDS)-0833, 2021). A site's number counts its element's sites in the structure's order.", "Spin–orbit coupling is left out, which can move the gradients at and beside Ce. In our tests it moved some heavy elements' by next to nothing, and Bi's in Bi₂Se₃ by over half.", "The gradients are those of the magnetic state, whose order, uneven filling of the orbitals or slight distortion can give a site a gradient or an asymmetry that the structure's symmetry forbids. Where it makes a site's atoms differ, the largest is given. An NQR line leaves out the hyperfine field of that order, which would split it.", "The remaining notes are on the crystal's structure and ground state.", "r²SCAN leaves the 4f electron of trivalent Ce at the Fermi level, which can make an insulator a metal. A partly filled 4f shell has several states in r²SCAN, and a calculation can end in one that is up to 0.1 eV per atom above the lowest.", "r²SCAN+rVV10 can choose the wrong magnetic order, or give one to a crystal that really has none."], "caution": "The crystal's structure or ground state is in some doubt; see the notes after the results.", "values": {"sites": {"Rb1": {"Vzz_1e21_V_per_m2": -4.5, "asymmetry": 0.0, "isotope": "87Rb", "quadrupole_coupling_size_MHz": 14.5, "highest_NQR_line_MHz": 7.27}, "Rb2": {"Vzz_1e21_V_per_m2": -4.76, "asymmetry": 0.05, "isotope": "87Rb", "quadrupole_coupling_size_MHz": 15.4, "highest_NQR_line_MHz": 7.69}, "La": {"Vzz_1e21_V_per_m2": 6.38, "asymmetry": 0.07, "Vzz_axis": "along c", "isotope": "139La", "quadrupole_coupling_size_MHz": 31.8, "highest_NQR_line_MHz": 6.81}, "Ce": {"Vzz_1e21_V_per_m2": null}, "S1": {"Vzz_1e21_V_per_m2": 0.44, "asymmetry": 0.0, "isotope": "33S", "quadrupole_coupling_size_MHz": 0.746, "highest_NQR_line_MHz": 0.373}, "S2": {"Vzz_1e21_V_per_m2": 0.38, "asymmetry": 0.69, "isotope": "33S", "quadrupole_coupling_size_MHz": 0.635, "highest_NQR_line_MHz": 0.342}}}, "structure": {"cell": {"a": 8.566, "c": 22.802}, "sites": [["Rb", "3a", 0, 0, 0], ["Rb", "9e", 0.5, 0, 0], ["La", "9d", 0.5, 0, 0.5], ["Ce", "3b", 0, 0, 0.5], ["S", "6c", 0, 0, 0.2337], ["S", "18h", 0.1654, 0.8346, 0.5667]], "relaxed_in": "r²SCAN+rVV10", "starting_structure": "a calculated one from the Alexandria database"}, "ground_state": {"method": "r²SCAN+rVV10", "program": "dft", "energy_above_hull_meV_per_atom": 0, "magnetic_order": "ferromagnetic", "kind_of_order_is_decided_in_this_method": false}, "notes_on_the_results": {"notes": ["In 10²¹ V/m², Vzz comes out as +5.0 (asymmetry 0.00) at Ce. That isn't given as a value, since the f shell may be partly filled, and this calculation can't be relied on for which of its orbitals are filled.", "Among the atoms of La, Vzz lies along 3 different directions.", "The remaining notes are on the crystal's structure and ground state.", "The magnetic order is undecided, since the lowest states are too close to rank with confidence. The spins lie 8.6 Å or more apart and hardly couple, so they would be paramagnetic at all but the lowest temperatures.", "Beside the open 4f shell of trivalent Ce, the gap in r²SCAN+rVV10 usually opens at the 4f levels, and one of this size was typically a third of HSE06's in our tests."]}, "run_times": {"this_property": ["r²SCAN+rVV10 single point with electric field gradients (16 atoms, 108 k-points, spin-polarised): 29 s on 16 vCPUs (AMD EPYC)."]}}